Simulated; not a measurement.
{"formula": "NiPd3Cu6", "space_group": "P2_1/m", "property": "relaxed structure and formation energy", "method": {"name": "r²SCAN", "program": "dft", "known_error": "On alloys and other crystals with few anions or none in our tests, it missed measured formation enthalpies by 0.05 eV per atom and volumes by 1.5% on average. Its competing phases and elements may have used any of our builds. Put on one zero, their energies agreed within 0.13 meV per atom in nine of ten, but about one magnetic run in fifty ended in another state."}, "notes": ["A learned potential took the relaxation's first steps, and DFT finished it. No distortion of lower symmetry was looked for, except any that an order of spins or orbitals brings, so the crystal may be unstable against one.", "The hull is built from a list of measured and predicted phases of these elements, in the same method. Most of those were relaxed by a learned potential and then loosely by DFT, which in a few left the potential's cell as it was.", "In our tests the cohesive energies of 22 transition metals missed by 0.4 eV per atom on average, and a compound carries its elements' errors in proportion.", "The states at the Fermi level are averaged over about 0.1 eV.", "A label such as Pd1 counts that element's sites, in the structure's order.", "The formation energy is relative to ferromagnetic fcc Ni, fcc Pd (ferromagnetic in r²SCAN, unlike the real metal; the moments lower that metal by about 10 meV per Pd atom) and fcc Cu.", "Our list of phases has no other structure of this formula, so none was compared."], "values": {"formation_energy_eV_per_atom": -0.061, "energy_above_hull_meV_per_atom": 39, "cohesive_energy_eV_per_atom": 4.09, "band_gap_eV": 0.0, "states_at_fermi_level_per_eV_per_atom": 0.3, "unenhanced_sommerfeld_coefficient_mJ_per_K2_per_mol_of_atoms": 0.71, "density_g_per_cm3": 10.14, "volume_Å3_per_atom": 12.43, "magnetic_order": "none", "dimensions_of_bonding": 3, "is_polar": false, "nearest_neighbours_Å": {"Ni–Cu": 2.41, "Cu–Cu": 2.46, "Pd–Cu": 2.53}, "neighbours": {"Ni": "8 Cu at 2.41 to 2.48 Å, 2 Ni at 2.69 Å and 2 Pd at 2.80 and 2.83 Å [anticuboctahedron]", "Pd1": "11 Cu at 2.55 to 2.75 Å and 1 Pd at 2.95 Å", "Pd2": "9 Cu at 2.53 to 2.88 Å, 4 Pd (2 at 2.80 and 2 at 3.06 Å) and 1 Ni at 2.83 Å", "Pd3": "8 Cu at 2.53 to 2.65 Å, 1 Ni at 2.80 Å and 3 Pd (2 at 2.80 and 1 at 2.95 Å)", "Cu1": "3 Ni (1 at 2.41 and 2 at 2.47 Å), 5 Cu at 2.52 to 2.99 Å and 4 Pd (1 at 2.56, 2 at 2.59 and 1 at 2.66 Å)", "Cu2": "1 Ni at 2.48 Å, 5 Cu (2 at 2.49, 1 at 2.58 and 2 at 2.72 Å) and 5 Pd at 2.53 to 2.65 Å", "Cu3": "5 Cu (1 at 2.46 and 4 at 2.80 to 2.99 Å) and 7 Pd at 2.55 to 2.60 Å", "Cu4": "3 Ni (1 at 2.43 and 2 at 2.46 Å), 4 Cu (1 at 2.51, 1 at 2.55 and 2 at 2.72 Å) and 4 Pd (1 at 2.55, 2 at 2.61 and 1 at 2.62 Å)", "Cu5": "8 Cu at 2.46 to 2.60 Å and 4 Pd (1 at 2.74, 2 at 2.75 and 1 at 2.88 Å)", "Cu6": "1 Ni at 2.46 Å, 7 Cu at 2.47 to 2.94 Å and 4 Pd (1 at 2.53, 1 at 2.55 and 2 at 2.57 Å)"}, "lowest_mixture_of_other_formulas": [{"formula": "PdCu3", "space_group": "P4/mmm", "share_of_atoms": 0.48, "formation_energy_eV_per_atom": -0.102, "structure_is_from": "the Materials Project"}, {"formula": "Pd3Cu4", "space_group": "R-3", "share_of_atoms": 0.42, "formation_energy_eV_per_atom": -0.121, "structure_is_from": "Alexandria"}, {"formula": "Ni", "share_of_atoms": 0.1}], "energy_above_that_mixture_meV_per_atom": 39}, "structure": {"cell": {"a": 7.06, "b": 4.158, "c": 8.9, "beta": 107.88}, "sites": [["Ni", "2e", 0.0408, 0.25, 0.4189], ["Pd", "2e", 0.236, 0.25, 0.0046], ["Pd", "2e", 0.4452, 0.25, 0.6057], ["Pd", "2e", 0.6485, 0.25, 0.2182], ["Cu", "2e", 0.1245, 0.25, 0.7026], ["Cu", "2e", 0.3223, 0.25, 0.3069], ["Cu", "2e", 0.5469, 0.25, 0.9122], ["Cu", "2e", 0.7635, 0.25, 0.5273], ["Cu", "2e", 0.8442, 0.25, 0.8226], ["Cu", "2e", 0.956, 0.25, 0.1299]], "relaxed_in": "r²SCAN", "before_relaxation": {"source": "a calculated one from the Alexandria database", "space_group": "P2_1/m", "cell": {"a": 7.11, "b": 4.231, "c": 9.081, "beta": 108.71}, "sites": [["Ni", "2e", 0.0389, 0.25, 0.4225], ["Pd", "2e", 0.2336, 0.25, 0.0081], ["Pd", "2e", 0.4445, 0.25, 0.6085], ["Pd", "2e", 0.6461, 0.25, 0.221], ["Cu", "2e", 0.1243, 0.25, 0.7063], ["Cu", "2e", 0.321, 0.25, 0.3103], ["Cu", "2e", 0.5446, 0.25, 0.916], ["Cu", "2e", 0.7614, 0.25, 0.5296], ["Cu", "2e", 0.8422, 0.25, 0.8255], ["Cu", "2e", 0.9535, 0.25, 0.1332]]}}, "notes_on_the_results": {"notes": ["No lower state came from starting with parallel or opposed spins."]}, "run_times": {"relaxation_and_ground_state": ["The learned potential PET-OMat, first guess at the structure, which DFT may not use (20 atoms): 9 s on 4 vCPUs (AMD EPYC).", "r²SCAN single point (20 atoms, 36 k-points, spin-polarised): 74 s on 4 vCPUs (Intel Xeon).", "r²SCAN single point, 12 runs: from 13 s (20 atoms, 120 k-points, light settings) to 1.8 min (40 atoms, 60 k-points, spin-polarised, light settings) on 16 vCPUs (Intel Xeon), summing to 12 min.", "r²SCAN relaxation (20 atoms, 144 k-points, 6 steps): 52 s on 16 vCPUs (Intel Xeon).", "r²SCAN single point with band energies (20 atoms, 192 k-points, bands at 270 k-points): 57 s on 16 vCPUs (Intel Xeon).", "Together these used 3.6 vCPU-hours."]}}